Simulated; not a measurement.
{"formula": "CaLaAgTe2Se", "space_group": "Cmcm", "property": "spin–orbit splittings at the band edges", "method": {"name": "r²SCAN with spin–orbit coupling", "program": "dft", "known_error": "In our tests on 11 semiconductors with no atom heavier than tellurium, r²SCAN's split-off energies were typically 5% under the measured ones (in Carrier and Wei, arXiv:cond-mat/0403409), while its gaps are usually too narrow, and its spin splittings have had only one test against measurement (Sakano et al., arXiv:1205.3005)."}, "notes": ["The bands, and so the gap, were made self-consistent with spin–orbit coupling, with no atom moved.", "The crystal has an inversion, which with time reversal keeps every level twofold, so no band's spins are split.", "Coordinates of k are in the reciprocal axes of the conventional cell.", "The remaining notes are on the crystal's structure and ground state.", "r²SCAN+rVV10 puts Cu's and Ag's filled d levels too high, so such a compound's gap is typically 0.6 to 1.1 eV too narrow, and can close.", "With spin–orbit coupling a gap in r²SCAN+rVV10 is usually too narrow, so it needn't be nearer the real one than the gap without."], "caution": "Some of these results are doubtful; see the notes after them.", "structure": {"cell": {"a": 4.375, "b": 14.317, "c": 11.137}, "sites": [["Ag", "4c", 0, 0.4805, 0.25], ["Ca", "4c", 0, 0.7383, 0.25], ["La", "4a", 0, 0, 0], ["Te", "8f", 0, 0.3463, 0.0699], ["Se", "4c", 0, 0.0917, 0.25]], "relaxed_in": "r²SCAN+rVV10", "starting_structure": "a calculated one from the Open Quantum Materials Database"}, "values": {"r²SCAN_gap_without_the_coupling_eV": 1.22, "r²SCAN_gap_with_the_coupling_eV": 1.11, "valence_top_at": "Γ", "conduction_bottom_at": "zone-boundary point k = (0, 1, 0)", "valence_spin_splitting_meV": 0, "valence_spin_splitting_coefficient_α_eV_Å": 0, "conduction_spin_splitting_meV": 0, "conduction_spin_splitting_coefficient_α_eV_Å": 0}, "ground_state": {"method": "r²SCAN+rVV10", "program": "dft", "energy_above_hull_meV_per_atom": 99, "magnetic_order": "none"}, "notes_on_the_results": {"notes": ["Without the coupling, the valence edge at Γ has three levels within 253 meV. With it, the second pair of levels there lies 171 meV lower than the first, and the third 386 meV lower. The closest fit to one threefold level has a split-off energy of 245 meV. That doesn't count as a value, since without the coupling another level lies only 74 meV beyond them, and may be among those pairs.", "Without the coupling, the conduction edge isn't a threefold level that lies clear of the other bands, so it gets no split-off energy."]}, "run_times": {"this_property": ["r²SCAN single point, 2 runs (12 atoms): 11 s (24 k-points) and 17 s (120 k-points) on 4 vCPUs (AMD EPYC).", "r²SCAN single point with band energies, 2 runs (12 atoms, 24 k-points): 14 s (bands at 8 k-points) and 24 s (bands at 52 k-points) on 4 vCPUs (AMD EPYC).", "r²SCAN+SOC single point with band energies (12 atoms, 24 k-points, with a search for the band edges over many further k-points): 24 s on 16 vCPUs (AMD EPYC).", "Together these used 11 vCPU-minutes."]}}